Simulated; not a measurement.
{"formula": "CaSb2O6", "space_group": "P-31m", "property": "point defect", "of": {"defect": "W on Sb's site"}, "method": {"name": "DD-RSH-CAM supercell at one k-point, with the atoms held where r²SCAN left them after a search in PBEsol, and corrected for its size", "program": "Our DFT code for the hybrid's energies, with VASP 6.6.1 for the search and the defect's orbitals, our DFT code for the band gap and the permittivities, and pydefect 0.10.1 for the correction", "known_error": "Seventeen donors' levels were 0.19 eV from measured ones on average, but the six deeper than 0.1 eV were 0.4 off and the worst 1.7. Those checks against measurement, and any on this hybrid's levels in the notes, took its energies from VASP, and weren't repeated with our DFT code's, which are used here."}, "notes": ["Charges from +1 to −1 were calculated, in a supercell of 72 atoms whose images lie 10.1 Å apart. There, at one mean-value k-point, away from Γ, VASP relaxed eleven defect structures with PBEsol, and then, with r²SCAN, the best at each charge that the defect held. A relaxation stops, often at its first step in the second functional, once it is predicted to gain under 4 meV more in the first or 8 meV in the second, and that gain is counted. One that runs out of steps may have up to 50 meV left. The size correction (after Kumagai and Oba) uses a static permittivity of 7.1 to 9.8 by axis.", "Where W has a partly filled d or f shell, its levels are less sure, since its structures and spins come from semilocal functionals, and a hybrid too can misplace such a shell.", "Only the nearest neighbours are listed, so longer bonds may be left out.", "In our tests on nine oxides of Zn, Cd or main-group metals, DD-RSH-CAM's gap was always wider than the measured one, by 0.7 eV on average. So this gap may be too wide, and levels may lie nearer one edge or both than is given.", "Spin–orbit coupling is left out, though it is strong in the 5d shell of W, so any level or spin that involves that shell is less sure.", "The remaining notes are on the crystal's structure and ground state.", "The gap in r²SCAN is typically 20 to 30% too narrow, by our tests."], "caution": "Some of these results are doubtful; see the notes after them.", "values": {"host_band_gap_eV": 6.69, "stable_charges": [1, 0], "transition_levels": [{"charges": "+1/0", "above_valence_band_eV": 4.74, "below_conduction_band_eV": 1.96}]}, "structure": {"cell": {"a": 5.257, "c": 5.032}, "sites": [["Ca", "1a", 0, 0, 0], ["Sb", "2d", "1/3", "2/3", 0.5], ["O", "6k", 0.3682, 0, 0.2832]], "relaxed_in": "r²SCAN", "starting_structure": "a measured one from the Crystallography Open Database"}, "ground_state": {"method": "r²SCAN", "program": "our DFT code", "energy_above_hull_meV_per_atom": 0, "magnetic_order": "none"}, "notes_on_the_results": {"notes": ["VASP then ran DD-RSH-CAM on three of the defect's structures and on the perfect cell, with the atoms held. Those are the states that were stable in r²SCAN or might become so, with any other spin that lay lowest in PBEsol but that neither of the two could hold, and the hybrid hasn't tested any other charge. The valence-band top is the perfect cell's highest level, moved by r²SCAN's step from its k-point to the true top, and the gap of 6.7 eV is DD-RSH-CAM's by our DFT code. These values leave out spin–orbit coupling, which hardly changes the ground state's gap. DD-RSH-CAM's share of exact exchange falls from 100% at short range to 30% at long range, which is the inverse of the crystal's electronic permittivity, and is half way between at 0.3 Å. Our DFT code then ran each of VASP's DD-RSH-CAM supercells again, with its own PAW files, starting from VASP's spins, and sought no other spin. The hybrid's energies and forces, the potentials for its size corrections and the perfect cell's levels are all our DFT code's. VASP's runs give only the shapes and heights of the defect's orbitals, which decide whether a state counts, and the atoms' shares of the spin.", "As the Fermi level rises through the gap, the defect's charge goes from +1 to 0. (+1/0) lies 4.74 eV above the valence-band top and 1.96 eV below the conduction-band bottom. No negative state was found to be stable in the gap (though the crossing (0/−1) lies only 0.19 eV inside the conduction band).", "Counting from the valence-band top, the study from r²SCAN's energies, in HSE06's gap of 4.8 eV, has (+1/0) at 3.73 eV. That puts (+1/0) 1.05 eV below HSE06's conduction-band bottom. That study's figures are by VASP.", "At a charge of +1, it has 6 O at 1.93 Å, where Sb had 6 O at 1.99 Å. At a charge of 0, with one unpaired electron and 89% of the atoms' spin on one W, it has 6 O at 1.97 Å, where Sb had 6 O at 1.99 Å.", "At a charge of −1, DD-RSH-CAM leaves a force of 1.3 eV/Å, net of any in the perfect cell, on an atom of a localised state that misses being stable by 0.19 eV, so that state might gain up to some tenths of an eV by relaxing."]}, "run_times": {"this_property": ["Our DFT code, r²SCAN DFPT permittivity and Born charges with their ground state (9 atoms, 96 k-points, further k-points of its own for the field's response): 30 s on 4 vCPUs (AMD EPYC).", "Our DFT code, RPA@r²SCAN dielectric matrix at one q-point with its ground state (9 atoms, 2×2×2 k-mesh, 1,081 empty bands, 150 eV screening cutoff): 10 s on 16 vCPUs (AMD EPYC).", "Our DFT code, DD-RSH-CAM single point (9 atoms, 4×4×4 k-mesh): 14 s on 16 vCPUs (AMD EPYC).", "Our DFT code, DD-RSH-CAM's screened stand-in single point with band energies (9 atoms, 4×4×4 k-mesh, bands at 2 k-points): 27 s on 16 vCPUs (AMD EPYC).", "Our DFT code, r²SCAN single point (9 atoms, 96 k-points): 4 s on 4 vCPUs (AMD EPYC).", "Our DFT code, HSE06 single point with band energies (9 atoms, 4×4×4 k-mesh, bands at 2 k-points): 21 s on 16 vCPUs (AMD EPYC).", "Our DFT code, r²SCAN single point with band energies (9 atoms, 150 k-points, bands at 4 k-points): 7 s on 4 vCPUs (AMD EPYC).", "Our DFT code, r²SCAN DFPT Γ-point phonons, permittivity and Born charges with their ground state (9 atoms, 96 k-points, further k-points of its own for the field's response): 13 s on 16 vCPUs (AMD EPYC).", "pydefect, finite-size charge corrections, 15 runs: 2 to 4 s each on 4 vCPUs (AMD EPYC), summing to 38 s.", "Our DFT code, DD-RSH-CAM single point of a supercell, 4 runs (72 atoms, 1 k-point): from 7.2 min to 23 min (spin-polarised) on 4 vCPUs (Intel Xeon), summing to 47 min.", "Its runs, timed or not, include those on the perfect crystal, and the semilocal search for the defect's structures."]}}